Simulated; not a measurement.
{"formula": "CrNpMoO6", "space_group": "P-31c", "property": "relaxed structure and formation energy", "method": {"name": "r²SCAN+U (U = 1 eV on Cr, 1 eV on Np and 2.7 eV on Mo)", "program": "dft", "known_error": "On 18 oxides and halides of Np and Pu in our tests, each left out of the fit of its elements' energies, it missed measured formation enthalpies by 0.04 eV per atom on average, but, partly against estimated enthalpies, it put some halides 0.05 to 0.27 too low."}, "notes": ["A learned potential took the relaxation's first steps, and DFT finished it. No distortion of lower symmetry was looked for, except any that an order of spins or orbitals brings, so the crystal may be unstable against one.", "The values with spin–orbit coupling rest on a further run, with no atom moved and the spins started along c. All the others leave it out.", "The hull is built from a list of measured and predicted phases of these elements, in the same method. Most of those were relaxed by a learned potential and then loosely by DFT, which in a few left the potential's cell as it was.", "The energies of the metals with a U, and of O₂, F₂ and Cl₂, each have a shift that is fitted to measured formation enthalpies.", "Through its 6 O, Cr shares edges with 3 Np, and corners with 6 Mo. Through its 6 O, Np shares edges with 3 Cr, and corners with 6 Mo. Through its 6 O, Mo shares corners with 6 Cr and 6 Np.", "The formation energy is relative to Cr's fitted energy, Np's fitted energy, Mo's fitted energy and O₂'s fitted energy.", "Our list of phases has no other structure of this formula, so none was compared.", "The moments on neptunium are the spins alone, without the orbital moment, which opposes the spin and is usually as large or larger. The real moments on neptunium, and their order, may be quite different, or they may vanish.", "Neptunium has no stable isotope, so this crystal is radioactive.", "The formation energy isn't corrected for spin–orbit coupling.", "The gap in r²SCAN+U may be too narrow, but a U on Mo or W can also open a gap in a crystal that is really a metal.", "r²SCAN+U can choose the wrong magnetic order, or give one to a crystal that really has none."], "caution": "Some of these results are doubtful; see the notes after them.", "values": {"formation_energy_eV_per_atom": -2.48, "energy_above_hull_meV_per_atom": 181, "band_gap_eV": 1.26, "gap_is_direct": false, "least_direct_gap_eV": 1.35, "density_g_per_cm3": 7.5, "volume_Å3_per_atom": 11.83, "magnetic_order": "ferromagnetic", "kind_of_order_is_decided_in_this_method": true, "net_moment_μB_per_formula_unit": 7.0, "band_gap_with_spin_orbit_eV": 1.23, "dimensions_of_bonding": 3, "is_polar": false, "nearest_neighbours_Å": {"Cr–O": 1.98, "Np–O": 2.08, "Mo–O": 2.13}, "neighbours": {"Cr": "6 O at 1.98 Å [CrO₆ octahedron, angles 86 to 94°]", "Np": "6 O at 2.08 Å [NpO₆ octahedron, angles 82 to 96°]", "Mo": "6 O at 2.13 Å [MoO₆ octahedron]", "O": "1 Cr at 1.98 Å, 1 Np at 2.08 Å and 1 Mo at 2.13 Å"}, "shortest_distances_of_other_pairs_Å": {"Cr–Np": 3.02, "Cr–Mo": 3.76, "Np–Mo": 3.76}, "lowest_mixture_of_other_formulas": [{"formula": "CrMoO4", "space_group": "Cmmm", "share_of_atoms": 0.667, "formation_energy_eV_per_atom": -2.16, "structure_is_from": "the Materials Project"}, {"formula": "NpO2", "space_group": "Fm-3m", "share_of_atoms": 0.333, "formation_energy_eV_per_atom": -3.662, "structure_is_from": "the Materials Project"}], "energy_above_that_mixture_meV_per_atom": 181}, "structure": {"cell": {"a": 5.232, "c": 8.985}, "sites": [["Cr", "2c", "1/3", "2/3", 0.25], ["Np", "2d", "2/3", "1/3", 0.25], ["Mo", "2b", 0, 0, 0], ["O", "12i", 0.0149, 0.347, 0.1307]], "relaxed_in": "r²SCAN+U (U = 1 eV on Cr, 1 eV on Np and 2.7 eV on Mo)", "before_relaxation": {"source": "a calculated one from the Alexandria database", "space_group": "P-31c", "cell": {"a": 5.294, "c": 9.188}, "sites": [["Cr", "2c", "1/3", "2/3", 0.25], ["Np", "2d", "2/3", "1/3", 0.25], ["Mo", "2b", 0, 0, 0], ["O", "12i", 0.0089, 0.3448, 0.1319]]}}, "notes_on_the_results": {"notes": ["Occupations of the d and f shells' natural orbitals, out of 1 for each spin, with U = 1 eV on Cr and 2.7 eV on Mo and 1 eV on Np: Cr, majority 0.96 × 2, 0.95, 0.34 × 2 and minority 0.24 × 2, 0.09 × 3; Np, majority 1.00, 0.44 × 2, 0.40, 0.17 × 2, 0.14 and minority 0.24, 0.20 × 2, 0.09 × 3, 0.01; Mo, majority 0.96, 0.94 × 2, 0.30 × 2 and minority 0.25 × 2, 0.09 × 3. These 5f orbitals are found without spin–orbit coupling, which would mix them, so the real states are combinations of them.", "The electrons with a U may settle in several states, and this is the lowest that a search found in this cell.", "The band gap is indirect, from a point near k = (0.34, 0.32, 0.45) to M. Both edges of the gap belong to the majority spin. The least direct gap within one spin lies at a point near k = (0.36, 0.29, 0.32). Here k is in the reciprocal axes of the conventional cell."]}, "run_times": {"relaxation_and_ground_state": ["The learned potential PET-OMat, first guess at the structure, which DFT may not use (18 atoms): 7 s on 4 vCPUs (AMD EPYC).", "r²SCAN+U single point, 12 runs (18 atoms): from 19 s (48 k-points, light settings) to 53 s (48 k-points, spin-polarised, light settings) on 4 vCPUs (Intel Xeon), summing to 6.7 min.", "r²SCAN+U single point, 12 runs (spin-polarised): from 27 s (36 atoms, 24 k-points, light settings) to 6.5 min (72 atoms, 48 k-points) on 16 vCPUs (Intel Xeon), summing to 14 min.", "r²SCAN+U search for the lowest filling of the orbitals, 2 runs (18 atoms, 18 k-points, spin-polarised, light settings): 15 s to 2.7 min each on 4 vCPUs (Intel Xeon).", "r²SCAN+U relaxation, 3 runs (spin-polarised): from 54 s (18 atoms, 48 k-points, 5 steps) to 9.2 min (72 atoms, 12 k-points, 7 steps) on 16 vCPUs (Intel Xeon), summing to 11 min.", "r²SCAN+U single point with band energies, 3 runs (18 atoms, 192 k-points, spin-polarised): from 24 s (bands at 42 k-points) to 46 s (bands at 52 k-points) on 16 vCPUs, summing to 1.8 min.", "r²SCAN+U single point with band energies (18 atoms, 48 k-points, bands at 18 k-points, spin-polarised): 48 s on 4 vCPUs (Intel Xeon).", "r²SCAN+U+SOC single point with band energies (18 atoms, 48 k-points, bands at 18 k-points): 2.3 min on 16 vCPUs (Intel Xeon).", "Together these used 8.4 vCPU-hours."]}}